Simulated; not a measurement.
{"series": "Guests making the same hops into vacancies of amorphous NbN, in which only the guest changes", "guest": "W", "host": "amorphous NbN", "what": "One W atom on a site of Nb, hopping into a vacancy of that site's element beside it. A real glass needn't diffuse by vacancies, which can close up, above all when it's warm.", "method": "Plane-wave PAW DFT in our DFT code, in neutral cells at the host's own lattice, with a Gaussian smearing of 0.1 eV and no vibrational terms. r²SCAN relaxed the atoms to about 0.025 eV/Å, and ran climbing-image elastic bands to 0.06, at the one k-point (¼, ¼, ¼) and without the program's default test that a top has only one unstable direction. Its energies are single points with a search for lower electronic states, on a shifted 2×2×2 mesh, with a smooth cutoff centred on 510 eV, and are extrapolated to no smearing. PBEsol and RPBE have the same structures, scaled to the host's volume in that functional, with no relaxation or search of their own, so a very low barrier can come out negative. They start from r²SCAN's state, or for a foreign guest from V to Ni afresh, with a moment on it.", "search": "The learned potential PET-MAD-S 1.6 tried 24 random vacancies, each with up to three of its nearest like atoms. 23 stayed open at both ends of a hop with a barrier, and each took its easiest such hop. r²SCAN ran 12 of them for the host's own atom, and these are among those that it confirmed. So they aren't a fair sample of all its sites, and probably favour that atom over a guest. A guest starts from that atom's band. The potential also relaxed three bowed paths for it, and r²SCAN ran the lowest that went another way, if that was about as low. Other neighbours' hops, and the vacancy's way back round the guest, weren't tried.", "definitions": "The substitution energy is that of exchanging a host atom for the guest, with both elements as reservoirs. It and the binding count from any lower state to which the host relaxed once its atom was put back (host_settled_by_eV). A vacancy's formation energy is against its own element too. The binding is positive where the guest makes the vacancy cheaper to form. The barrier is the path's top over its start. The activation over the host's own atom is the guest's barrier, less that atom's on the same hop and less the binding. An element's reference is its crystal, relaxed in each functional: body-centred cubic W; body-centred cubic Nb. A rate is (kT/h) exp(−barrier/kT), with that prefactor assumed, for a guest that is already at the start. It ignores the hop back, and so is no rate of diffusion. Neighbours lie within 0.45 Å of the sum of the two covalent radii. Charges and volumes are Bader's, and are null where the program warned of unstable basins at or beside the guest, and for Be, whose charges proved erratic. Moments are Hirshfeld's, and in a host that is otherwise no magnet a small one on the cell alone may be an artefact. atoms_near lists those within 3.6 Å of the guest, by their x, y and z from it in Å. band is at the one k-point, and gives each image's distance of the guest from its start in Å, and its energy in eV. Of the other bands, an unfinished one was usually stopped as too high, so its top is no saddle, and one to no well ends under 0.05 eV below its top. band's_warnings are the program's own codes. estimated_change_at_a_relaxed_volume_eV comes from the pressures and the bulk modulus, and isn't included in any value.", "lab_check": "This sort of host hasn't been checked. In metallic glasses, changes between guests in the main method's mean activation over the host's own atom missed those in measured activation energies of diffusion by 105% of their size.", "known_errors": "Sites differ, and one guest's barriers in one host scatter by a median 60% of their mean. A missed path leaves a barrier too high. Twice as many bowed paths from another seed moved 48 barriers by a mean of 0.000 eV (0.0% of their mean size). Going from the one k-point to the mesh moved 1309 barriers of voids and vacancies by a mean of 0.05 eV (5% of their mean size), and a 3×3×3 mesh then moved 16 voids' barriers by a mean of 0.02 eV (1% of their mean size). VASP's r²SCAN, on the same structures, differed from 23 barriers by a mean of 0.005 eV (0.5% of their mean size). The test of a top's order left 13 voids' barriers unchanged, 12 of them in metallic glasses. Three more, in trial cells of nitrides, gave no comparison, as the repeat found a lower start. No larger cell was tried.", "the_host": {"cells": "3 periodic cells with no surface, chosen from four or five for a low energy and no strong Bragg peak, though so small a cell can be partly ordered or demixed. Learned potentials quenched them from the melt (NEP89, under 1 GPa, at about 100 K/ps; PET-MAD-S 1.6 at about 200 K/ps), with springs to keep hot anions from pairing. The learned PET-MAD-S 1.6 annealed each briefly and kept whichever of 500 or more local disturbances, swaps of unlike atoms among them, lowered it, and r²SCAN relaxed it to about zero stress. Such a glass can still settle further, and a deposited film can be more porous, less pure or crystalline.", "atoms_in_a_cell": {"N": 56, "Nb": 56}, "in_r²SCAN_without_spin": {"density_g_cm3": 7.47, "one_cell's_rough_bulk_modulus_GPa": 240, "states_at_the_Fermi_level_per_eV_and_atom": 0.36, "mean_Bader_charges_e": {"N": -1.64, "Nb": 1.64}}}, "over_the_hops": {"on_Nb_sites": {"substitution_energy_eV": {"count": 4, "mean": {"r²SCAN": 1.79, "PBEsol": 1.67, "RPBE": 1.65}, "r²SCAN's_range": [1.48, 2.16], "r²SCAN's_standard_error": 0.14, "methods'_agreement_beyond_0.05_eV": {"on_each_member's_sign": {"agree": 4, "disagree": 0}, "on_each_pair's_order": {"agree": 6, "disagree": 0}}}, "binding_to_the_vacancy_eV": {"count": 4, "mean": {"r²SCAN": -0.08, "PBEsol": -0.05, "RPBE": -0.05}, "r²SCAN's_range": [-0.28, 0.09], "r²SCAN's_standard_error": 0.08, "methods'_agreement_beyond_0.05_eV": {"on_each_member's_sign": {"agree": 3, "disagree": 0, "too_close_to_tell": 1}, "on_each_pair's_order": {"agree": 6, "disagree": 0}}}, "barrier_eV": {"count": 4, "mean": {"r²SCAN": 1.48, "PBEsol": 1.58, "RPBE": 1.52}, "r²SCAN's_range": [0.51, 2.46], "r²SCAN's_standard_error": 0.48, "methods'_agreement_beyond_0.05_eV": {"on_each_member's_sign": {"agree": 4, "disagree": 0}, "on_each_pair's_order": {"agree": 6, "disagree": 0}}}, "activation_over_the_host's_own_atom_eV": {"count": 4, "mean": {"r²SCAN": 0.15, "PBEsol": 0.09, "RPBE": 0.13}, "r²SCAN's_range": [-0.16, 0.37], "r²SCAN's_standard_error": 0.12, "methods'_agreement_beyond_0.05_eV": {"on_each_member's_sign": {"agree": 3, "disagree": 0, "too_close_to_tell": 1}, "on_each_pair's_order": {"agree": 5, "disagree": 1}}}}}, "hops": [{"hop": 1, "cell": 1, "between_sites_of": "Nb", "barrier_eV": {"r²SCAN": 2.46, "PBEsol": 2.51, "RPBE": 2.43}, "end_over_start_eV": {"r²SCAN": 0.35, "PBEsol": 0.31, "RPBE": 0.37}, "substitution_energy_eV": {"r²SCAN": 1.82, "PBEsol": 1.64, "RPBE": 1.65}, "binding_to_the_vacancy_eV": {"r²SCAN": 0.09, "PBEsol": 0.06, "RPBE": 0.09}, "activation_over_the_host's_own_atom_eV": {"r²SCAN": 0.37, "PBEsol": 0.35, "RPBE": 0.27}, "barrier_of_the_host's_own_atom_eV": {"r²SCAN": 2.01, "PBEsol": 2.09, "RPBE": 2.08}, "vacancy's_formation_energy_with_no_guest_eV": {"r²SCAN": 2.14, "PBEsol": 2.45, "RPBE": 1.7}, "log10_of_the_hop's_rate_per_s": {"100 °C": {"r²SCAN": -20.3, "PBEsol": -21.0, "RPBE": -20.0, "spread": 1.0}, "400 °C": {"r²SCAN": -5.3, "PBEsol": -5.6, "RPBE": -5.1, "spread": 0.5}}, "in_r²SCAN": {"with_no_vacancy": {"distance_from_the_site_Å": 0.0, "neighbours": {"N": {"count": 5, "shortest_Å": 2.12, "mean_Å": 2.16}, "Nb": {"count": 11, "shortest_Å": 2.81, "mean_Å": 3.11}}, "charge_e": 1.25, "volume_Å³": 13.7, "moment_μB": 0.0}, "at_the_start": {"neighbours": {"N": {"count": 5, "shortest_Å": 2.02, "mean_Å": 2.13}, "Nb": {"count": 9, "shortest_Å": 2.85, "mean_Å": 3.08}}, "charge_e": 1.46, "volume_Å³": 13.8, "moment_μB": 0.0, "atoms_near": "N 1.26 0.82 1.36; N -0.35 1.91 -0.75; N -0.65 -1.04 1.74; N 0.92 -1.88 -0.70; N -0.77 -0.28 -2.07; Nb -2.56 -0.99 0.77; Nb -2.12 1.86 0.50; Nb -0.43 0.91 2.79; Nb 1.38 -0.94 -2.47; Nb -0.06 -2.93 0.91; Nb -1.28 -2.25 -1.69; Nb 1.10 2.90 0.60; Nb 1.14 1.91 -2.37; N -3.16 0.47 -0.85; Nb -1.89 1.73 -2.31"}, "at_the_top": {"neighbours": {"N": {"count": 5, "shortest_Å": 1.96, "mean_Å": 2.17}, "Nb": {"count": 7, "shortest_Å": 2.62, "mean_Å": 3.21}}, "charge_e": 1.89, "volume_Å³": 13.1, "moment_μB": 0.0, "atoms_near": "N 0.18 0.64 1.84; N -0.19 -1.98 -0.28; N -1.43 1.45 -0.28; N 1.45 0.09 -1.53; Nb -0.10 1.65 -2.03; N 1.47 2.28 -0.23; N -1.85 -0.50 -2.11; Nb -0.13 2.70 1.06; Nb 0.15 -1.19 -2.69; Nb 1.56 -2.77 0.55; N -1.88 -1.31 2.28; N 3.02 -1.31 0.35; Nb -2.40 -2.29 -1.24; Nb -1.57 0.55 3.18"}, "moving_most_across_the_top": "the guest", "at_the_end": {"neighbours": {"N": {"count": 5, "shortest_Å": 2.0, "mean_Å": 2.07}, "Nb": {"count": 10, "shortest_Å": 3.0, "mean_Å": 3.15}}, "charge_e": 1.59, "volume_Å³": 13.9, "moment_μB": 0.0}, "jump_Å": 2.95, "neighbours_left_behind": 10, "other_atoms_that_moved_over_1_Å": [], "band": [[0.0, 0.0], [0.1, 0.15], [0.7, 1.77], [1.3, 2.56], [1.8, 2.0], [2.1, 1.65], [2.4, 1.06], [2.7, 0.75], [2.8, 0.89], [3.0, 0.53], [3.0, 0.41]], "moved_with_spin": false, "rise_in_the_cell's_pressure_from_start_to_top_GPa": -0.2, "estimated_change_at_a_relaxed_volume_eV": {"barrier": -0.01}}}, {"hop": 2, "cell": 1, "between_sites_of": "Nb", "barrier_eV": {"r²SCAN": 0.8, "PBEsol": 0.88, "RPBE": 0.9}, "end_over_start_eV": {"r²SCAN": -0.03, "PBEsol": -0.18, "RPBE": -0.02}, "substitution_energy_eV": {"r²SCAN": 1.7, "PBEsol": 1.59, "RPBE": 1.56}, "binding_to_the_vacancy_eV": {"r²SCAN": -0.03, "PBEsol": -0.02, "RPBE": -0.01}, "activation_over_the_host's_own_atom_eV": {"r²SCAN": 0.07, "PBEsol": -0.01, "RPBE": 0.01}, "barrier_of_the_host's_own_atom_eV": {"r²SCAN": 0.76, "PBEsol": 0.9, "RPBE": 0.91}, "vacancy's_formation_energy_with_no_guest_eV": {"r²SCAN": 1.62, "PBEsol": 2.1, "RPBE": 1.29}, "log10_of_the_hop's_rate_per_s": {"100 °C": {"r²SCAN": 2.1, "PBEsol": 1.0, "RPBE": 0.7, "spread": 1.4}, "400 °C": {"r²SCAN": 7.2, "PBEsol": 6.6, "RPBE": 6.4, "spread": 0.8}}, "in_r²SCAN": {"with_no_vacancy": {"distance_from_the_site_Å": 0.1, "neighbours": {"N": {"count": 5, "shortest_Å": 2.05, "mean_Å": 2.15}, "Nb": {"count": 10, "shortest_Å": 2.78, "mean_Å": 3.05}}, "charge_e": 1.23, "volume_Å³": 14.0, "moment_μB": 0.0}, "at_the_start": {"neighbours": {"N": {"count": 5, "shortest_Å": 2.02, "mean_Å": 2.16}, "Nb": {"count": 9, "shortest_Å": 2.77, "mean_Å": 3.06}}, "charge_e": 1.36, "volume_Å³": 14.1, "moment_μB": 0.0, "atoms_near": "N -1.21 -0.11 -1.61; N 0.65 1.92 -0.34; N -1.72 -0.28 1.10; N 2.12 0.17 0.96; N 1.57 -0.34 -1.70; Nb 2.16 -1.74 -0.02; Nb 0.40 1.60 -2.38; Nb 0.00 -1.91 -2.27; Nb -1.18 1.15 2.53; Nb 1.25 -0.79 2.64; N 0.69 -2.53 1.60; Nb -2.66 -1.49 -0.53; Nb 1.50 2.12 1.70; Nb 2.82 1.27 -0.75; N -1.53 2.70 1.07; Nb -1.38 -1.82 2.65"}, "at_the_top": {"neighbours": {"N": {"count": 4, "shortest_Å": 1.93, "mean_Å": 2.01}, "Nb": {"count": 10, "shortest_Å": 2.86, "mean_Å": 3.26}}, "charge_e": 1.56, "volume_Å³": 14.5, "moment_μB": 0.0, "atoms_near": "N -1.29 -0.90 1.12; N -0.58 -0.62 -1.77; N 1.40 1.36 -0.54; N -0.85 1.80 0.75; Nb -0.65 0.86 2.65; Nb 1.05 0.98 -2.56; Nb -2.08 -2.07 -0.64; Nb 2.21 1.55 1.51; N 3.00 -0.32 0.74; Nb 1.77 -1.21 2.30; N 2.26 -0.91 -2.00; Nb 0.17 3.27 -0.72; N -3.36 -0.40 -0.51; Nb 2.61 -2.21 -0.28; Nb 0.66 -2.50 -2.42; Nb -0.72 -2.38 2.54; N -0.45 2.47 -2.53"}, "moving_most_across_the_top": "the guest", "at_the_end": {"neighbours": {"N": {"count": 6, "shortest_Å": 2.04, "mean_Å": 2.11}, "Nb": {"count": 9, "shortest_Å": 2.86, "mean_Å": 3.1}}, "charge_e": 2.08, "volume_Å³": 11.1, "moment_μB": 0.0}, "jump_Å": 2.71, "neighbours_left_behind": 9, "other_atoms_that_moved_over_1_Å": [], "band": [[0.0, 0.0], [0.1, 0.15], [0.4, 0.45], [0.9, 0.89], [1.4, 0.46], [1.6, 0.32], [1.9, 0.32], [2.4, 0.35], [2.5, 0.44], [2.7, 0.09]], "moved_with_spin": false, "rise_in_the_cell's_pressure_from_start_to_top_GPa": -0.27, "estimated_change_at_a_relaxed_volume_eV": {"barrier": -0.01}}}, {"hop": 3, "cell": 2, "between_sites_of": "Nb", "doubts": ["Some of these results are doubtful; see the notes after them."], "barrier_eV": {"r²SCAN": 2.16, "PBEsol": 2.4, "RPBE": 2.05}, "end_over_start_eV": {"r²SCAN": 1.4, "PBEsol": 1.53, "RPBE": 1.33}, "substitution_energy_eV": {"r²SCAN": 2.16, "PBEsol": 2.02, "RPBE": 2.01}, "binding_to_the_vacancy_eV": {"r²SCAN": -0.11, "PBEsol": -0.07, "RPBE": -0.07}, "activation_over_the_host's_own_atom_eV": {"r²SCAN": -0.16, "PBEsol": -0.11, "RPBE": -0.15}, "barrier_of_the_host's_own_atom_eV": {"r²SCAN": 2.43, "PBEsol": 2.58, "RPBE": 2.27}, "vacancy's_formation_energy_with_no_guest_eV": {"r²SCAN": 0.37, "PBEsol": 0.47, "RPBE": -0.12}, "log10_of_the_hop's_rate_per_s": {"100 °C": {"r²SCAN": -16.2, "PBEsol": -19.5, "RPBE": -14.8, "spread": 4.7}, "400 °C": {"r²SCAN": -3.0, "PBEsol": -4.8, "RPBE": -2.2, "spread": 2.6}}, "in_r²SCAN": {"with_no_vacancy": {"distance_from_the_site_Å": 0.1, "neighbours": {"N": {"count": 6, "shortest_Å": 2.07, "mean_Å": 2.24}, "Nb": {"count": 13, "shortest_Å": 2.65, "mean_Å": 3.3}}, "charge_e": 1.58, "volume_Å³": 13.4, "moment_μB": 0.0}, "at_the_start": {"neighbours": {"N": {"count": 5, "shortest_Å": 2.0, "mean_Å": 2.13}, "Nb": {"count": 11, "shortest_Å": 2.93, "mean_Å": 3.33}}, "charge_e": 1.75, "volume_Å³": 14.2, "moment_μB": 0.0, "atoms_near": "N 1.30 1.30 -0.77; N 0.68 -1.93 -0.04; N -1.80 -0.83 -0.70; N -1.43 1.07 1.28; N 1.26 0.20 1.92; Nb -0.71 -2.43 -1.48; N -1.15 -1.77 2.09; Nb 0.64 1.11 -2.77; Nb 2.40 -1.52 1.32; Nb 2.46 1.83 1.10; Nb -2.06 0.27 -2.57; Nb -3.21 0.77 -0.01; Nb 0.00 1.70 2.84; Nb 3.18 0.08 -1.15; Nb 0.40 -1.15 3.38"}, "at_the_top": {"neighbours": {"N": {"count": 3, "shortest_Å": 1.94, "mean_Å": 1.97}, "Nb": {"count": 8, "shortest_Å": 2.94, "mean_Å": 3.23}}, "charge_e": 1.49, "volume_Å³": 16.9, "moment_μB": 0.8, "cell's_moment_μB": 0.9, "moment's_size_in_each_method_μB": {"r²SCAN": 0.8, "PBEsol": 0.5, "RPBE": 0.8}, "atoms_near": "N 1.81 -0.27 -0.64; N -1.52 0.71 -1.06; N -1.16 -0.26 1.60; N -1.62 -2.27 -0.50; Nb 1.07 -0.21 -2.73; Nb 2.68 0.52 1.19; Nb -2.93 -0.64 0.21; Nb -1.61 -1.05 -2.31; N 0.86 1.99 -2.26; N 1.85 -1.15 2.31; Nb 0.44 0.35 3.13; N -1.39 2.81 1.05; N 1.55 2.01 2.24; Nb 2.78 1.56 -1.49; Nb -2.73 2.21 -0.43"}, "moving_most_across_the_top": "the guest", "at_the_end": {"neighbours": {"N": {"count": 6, "shortest_Å": 1.97, "mean_Å": 2.18}, "Nb": {"count": 10, "shortest_Å": 2.84, "mean_Å": 3.28}}, "charge_e": 2.04, "volume_Å³": 12.4, "moment_μB": 0.0}, "jump_Å": 2.17, "neighbours_left_behind": 9, "other_atoms_that_moved_over_1_Å": [], "band": [[0.0, 0.0], [0.1, 0.52], [0.7, 1.19], [1.0, 1.09], [1.4, 2.12], [1.9, 1.79], [2.1, 1.45], [2.2, 1.45], [2.2, 1.25]], "moved_with_spin": false, "rise_in_the_cell's_pressure_from_start_to_top_GPa": 1.01, "estimated_change_at_a_relaxed_volume_eV": {"barrier": 0.01}}, "notes_on_the_results": {"doubts": ["The single points' electronic states put r²SCAN's barrier about 0.1 eV lower than those in which the atoms were moved."]}}, {"hop": 4, "cell": 3, "between_sites_of": "Nb", "barrier_eV": {"r²SCAN": 0.51, "PBEsol": 0.52, "RPBE": 0.68}, "end_over_start_eV": {"r²SCAN": -0.28, "PBEsol": -0.19, "RPBE": -0.18}, "substitution_energy_eV": {"r²SCAN": 1.48, "PBEsol": 1.43, "RPBE": 1.36}, "binding_to_the_vacancy_eV": {"r²SCAN": -0.28, "PBEsol": -0.18, "RPBE": -0.21}, "activation_over_the_host's_own_atom_eV": {"r²SCAN": 0.33, "PBEsol": 0.13, "RPBE": 0.38}, "barrier_of_the_host's_own_atom_eV": {"r²SCAN": 0.47, "PBEsol": 0.57, "RPBE": 0.51}, "vacancy's_formation_energy_with_no_guest_eV": {"r²SCAN": 1.53, "PBEsol": 1.88, "RPBE": 1.11}, "log10_of_the_hop's_rate_per_s": {"100 °C": {"r²SCAN": 5.9, "PBEsol": 5.9, "RPBE": 3.7, "spread": 2.2}, "400 °C": {"r²SCAN": 9.3, "PBEsol": 9.3, "RPBE": 8.1, "spread": 1.2}}, "in_r²SCAN": {"with_no_vacancy": {"distance_from_the_site_Å": 0.1, "neighbours": {"N": {"count": 5, "shortest_Å": 2.09, "mean_Å": 2.18}, "Nb": {"count": 9, "shortest_Å": 2.7, "mean_Å": 3.09}}, "charge_e": 1.13, "volume_Å³": 15.0, "moment_μB": 0.0}, "at_the_start": {"neighbours": {"N": {"count": 5, "shortest_Å": 1.98, "mean_Å": 2.13}, "Nb": {"count": 7, "shortest_Å": 2.79, "mean_Å": 3.01}}, "charge_e": 1.56, "volume_Å³": 13.7, "moment_μB": 0.0, "atoms_near": "N 0.92 0.08 -1.76; N -1.02 -1.45 1.20; N -1.77 1.14 -0.51; N 1.64 -1.13 0.85; N 0.00 1.48 1.60; Nb -2.66 -0.23 0.82; Nb 1.42 0.16 2.40; Nb -0.84 1.40 -2.35; Nb 0.11 -1.46 -2.69; Nb -1.79 -2.39 -0.72; Nb 0.60 -2.84 1.35; N 2.34 2.20 0.35; Nb -1.45 2.85 0.66"}, "at_the_top": {"neighbours": {"N": {"count": 5, "shortest_Å": 2.02, "mean_Å": 2.16}, "Nb": {"count": 8, "shortest_Å": 2.63, "mean_Å": 3.13}}, "charge_e": 1.46, "volume_Å³": 14.0, "moment_μB": 0.0, "atoms_near": "N 0.75 -0.72 -1.73; N -2.04 0.39 -0.33; N -0.62 0.72 1.93; N 1.69 1.23 0.54; N 1.05 -1.81 1.11; Nb -1.06 0.64 -2.33; Nb 0.74 2.70 -0.65; Nb 0.84 -0.63 2.68; Nb -1.94 2.13 0.90; Nb -2.97 -0.97 0.97; Nb -0.37 -2.24 -2.40; N -1.68 -2.43 1.48; Nb 0.85 2.31 2.47; Nb 1.82 1.14 -2.88"}, "moving_most_across_the_top": "the guest", "at_the_end": {"neighbours": {"N": {"count": 4, "shortest_Å": 1.98, "mean_Å": 2.07}, "Nb": {"count": 8, "shortest_Å": 2.74, "mean_Å": 3.16}}, "charge_e": 1.4, "volume_Å³": 15.1, "moment_μB": 0.0}, "jump_Å": 2.62, "neighbours_left_behind": 9, "other_atoms_that_moved_over_1_Å": [], "band": [[0.0, 0.0], [0.5, 0.27], [1.0, 0.43], [1.2, 0.25], [1.4, 0.24], [1.6, -0.02], [1.8, 0.1], [2.3, -0.11], [2.6, -0.38]], "moved_with_spin": false, "rise_in_the_cell's_pressure_from_start_to_top_GPa": -0.82, "estimated_change_at_a_relaxed_volume_eV": {"barrier": -0.01}}}], "run_times": ["r²SCAN relaxations and elastic bands in our DFT code, for a hop into a vacancy, 3 runs (111 atoms): 34 to 56 s each on one H200.", "searches for lower electronic states, and single points in r²SCAN, PBEsol and RPBE, in our DFT code, 7 runs (111 to 112 atoms): 28 to 86 s each on one H200.", "a search for paths on the learned potential PET-MAD-S 1.6, 4 runs (111 atoms): 530 to 593 s each on 4 vCPUs (AMD EPYC).", "r²SCAN relaxations and elastic bands in our DFT code, for a hop into a vacancy, 5 runs (111 atoms): 28 to 45 s each on one H100.", "searches for lower electronic states, and single points in r²SCAN, PBEsol and RPBE, in our DFT code, 8 runs (111 to 112 atoms): 31 to 84 s each on one H100.", "r²SCAN relaxations in our DFT code, of a guest on the host's site, 4 runs (112 atoms): 144 to 402 s each on 8 vCPUs (AMD EPYC, Intel Xeon).", "r²SCAN relaxation of an element's crystal in our DFT code, 2 runs (1 atoms): 9 s each on 8 vCPUs (AMD EPYC).", "PBEsol relaxation of an element's crystal in our DFT code, 2 runs (1 atoms): 7 s each on 8 vCPUs (AMD EPYC).", "RPBE relaxation of an element's crystal in our DFT code, 2 runs (1 atoms): 6 to 8 s each on 8 vCPUs (AMD EPYC)."]}